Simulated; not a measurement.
{"property": "how strain changes a point defect's energies", "host": "zinc-blende ZnTe", "formula": "ZnTe", "defect": "Cr on a site of Zn", "symbol": "Cr_Zn", "method": "Plane-wave PAW DFT in our DFT code, in a supercell of 256 sites with one k-point away from Γ, Gaussian smearing of 0.01 eV and no symmetry, at 0 K and without vibrations, dispersion or spin–orbit coupling. Each charge starts from its own lowest site, structure and spin, which a search of many sites, rebonded shapes and random moves had found in r²SCAN and HSE06, without strain. HSE06 relaxed the atoms to 0.005 eV/Å without strain, and to 0.01 at each strain of the series. DD-r²SCAN and r²SCAN each moved the atoms again, without strain. Each method has its own lattice and elastic constants, and its cutoff's middle is 390 eV in HSE06, 570 eV in DD-r²SCAN and 570 eV in r²SCAN. DD-r²SCAN is a dielectric-dependent global hybrid on r²SCAN, whose 12.7% of exact exchange is the inverse of r²SCAN's optical permittivity. G₀W₀ gives only the slope of the host's gap, on r²SCAN's orbitals and lattice and among 6×6×6 k-points. Each relaxed cell was searched for lower electronic states, with an open shell's net spin held. A strained one starts from the unstrained structure and magnetic order, so another form may come lower under strain. Dipoles come from the stress less the perfect supercell's, averaged over the defect's own symmetry. Charged formation energies have Kumagai and Oba's correction, with r²SCAN's static permittivity and its slope in the strain. Their dipoles take the band edge's own slope, in place of the program's estimated offset.", "known_error": "Against measurements, and as a share of their mean size, HSE06 missed the volumes of 12 dopants in Si, Ge, GaAs and diamond by 20% on average, the pressure shifts of 16 levels in Si, Ge, GaAs and InP by 19%, and the traceless dipoles of 6 defects in Si and diamond by 26%, with every clear sign right. Most of those levels' shifts are largely the band's own. No other host was checked, and so no oxide or nitride.", "definitions": "Strain and stress are positive in tension. The conventional cell's a lies along x and its b in the plane of x and y, and tensors are listed as xx, yy, zz, yz, xz and xy. The elastic dipole is minus the formation energy's slope in the strain, with the atoms' chemical potentials fixed. The relaxation volume is that energy's slope in the pressure, where 1 Å³ is 6.24 meV/GPa. It's the crystal's change of volume at a fixed number of sites. An atom's listed neighbours are only its nearest, and may leave out bonds that are over about a tenth longer. A charged defect's values depend on where its electrons go, and have the Fermi level tied to the valence band's top unless they name the conduction band. Where a strain splits either edge, dipoles and slopes take its mean, while the series takes the highest valence state and the lowest conduction one. Under biaxial strain the crystal is a film on the named plane with a free face, and under uniaxial stress a bar along the named direction with free sides, both by linear elasticity. Slopes are for the printed orientation under each equivalent plane or direction. The series takes at each sign the one that lowers the energy most, as if the defect could turn. Each charge is oriented and turned by itself, so the difference of two charges' printed slopes needn't be a level's.", "notes": [], "host_crystal": {"space_group": "F-43m", "a_b_c_Å": {"HSE06": [6.146, 6.146, 6.146], "DD-r²SCAN": [6.111, 6.111, 6.111], "r²SCAN": [6.114, 6.114, 6.114]}, "volume_per_atom_Å3": {"HSE06": 29.02, "DD-r²SCAN": 28.53, "r²SCAN": 28.57}, "bulk_modulus_GPa": {"HSE06": 48, "DD-r²SCAN": 51, "r²SCAN": 50}, "elastic_constants_in_HSE06_GPa": {"C11": 69, "C12": 37, "C44": 32}, "band_gap_eV": {"HSE06": 2.16, "DD-r²SCAN": 2.5, "r²SCAN": 1.8}, "gap_under_pressure_meV_per_GPa": {"HSE06": 109.3, "DD-r²SCAN": 105.5, "r²SCAN": 100.9, "G₀W₀": 112.7}, "dipole_to_add_per_unit_charge_for_the_conduction_band_in_HSE06_eV": [5.2, 5.2, 5.2, 0.0, 0.0, 0.0]}, "states": [{"charge": 1, "net_spin_μB": 3, "structure_in_HSE06": {"point_group_within_0.04_Å": "mm2", "in_words": "One Cr has 4 Te at 2.67 to 2.68 Å, and lies on a site of Zn, which in the perfect crystal has 4 neighbours at a mean 2.66 Å. The largest moments, in μB, are 3.57 on Cr, -0.12 on Te and -0.12 on Te.", "nearest_atoms_Å": ["Cr 0.00 0.00 0.00", "Te -1.62 -1.62 -1.36", "Te 1.62 1.62 -1.37", "Te 1.50 -1.51 1.63", "Te -1.51 1.51 1.63"]}, "Bader_charges_and_volumes_in_HSE06": "Cr +1.01 e and 16.4 Å³; the perfect host's Te -0.64 e and 41.0 Å³; the perfect host's Zn +0.64 e and 17.0 Å³", "elastic_dipole_eV": {"HSE06": [2.5, 2.5, 0.6, 0.0, 0.0, 2.4], "DD-r²SCAN": [2.8, 2.8, 0.9, 0.0, 0.0, 2.5], "r²SCAN": [2.5, 2.5, 0.7, 0.0, 0.0, 2.4]}, "relaxation_volume_Å3": {"HSE06": 6.3, "DD-r²SCAN": 6.8, "r²SCAN": 6.0}, "relaxation_volume_with_the_Fermi_level_at_the_conduction_band_Å3": {"HSE06": 23.8, "DD-r²SCAN": 23.7, "r²SCAN": 22.1}, "slopes_of_the_formation_energy": {"meV_per_%_of_biaxial_strain": {"(0 0 1)": {"HSE06": -44, "DD-r²SCAN": -46, "r²SCAN": -42}, "(0 1 0), (1 0 0)": {"HSE06": -4, "DD-r²SCAN": -6, "r²SCAN": -4}}, "meV_per_%_of_strain_under_uniaxial_stress": {"[1 1 0]": {"HSE06": -46, "DD-r²SCAN": -48, "r²SCAN": -45}, "[1 -1 0]": {"HSE06": 3, "DD-r²SCAN": 2, "r²SCAN": 3}, "[1 0 -1], [0 1 1], [0 1 -1], [1 0 1]": {"HSE06": -2, "DD-r²SCAN": -3, "r²SCAN": -2}}}}, {"charge": 0, "net_spin_μB": 4, "structure_in_HSE06": {"point_group_within_0.04_Å": "-42m", "in_words": "One Cr has 4 Te at 2.73 Å, and lies on a site of Zn, which in the perfect crystal has 4 neighbours at a mean 2.66 Å. The largest moments, in μB, are 3.82 on Cr.", "nearest_atoms_Å": ["Cr 0.00 0.00 0.00", "Te -1.50 -1.61 -1.61", "Te 1.50 1.61 -1.61", "Te 1.50 -1.61 1.61", "Te -1.50 1.61 1.61"]}, "Bader_charges_and_volumes_in_HSE06": "Cr +0.99 e and 17.3 Å³", "elastic_dipole_eV": {"HSE06": [-0.4, 2.7, 2.7, 0.0, 0.0, 0.0], "DD-r²SCAN": [-0.3, 3.0, 3.0, 0.0, 0.0, 0.0], "r²SCAN": [-0.7, 2.6, 2.6, 0.0, 0.0, 0.0]}, "relaxation_volume_Å3": {"HSE06": 5.6, "DD-r²SCAN": 6.0, "r²SCAN": 4.9}, "slopes_of_the_formation_energy": {"meV_per_%_of_biaxial_strain": {"(0 0 1), (0 1 0)": {"HSE06": 6, "DD-r²SCAN": 5, "r²SCAN": 10}, "(1 0 0)": {"HSE06": -59, "DD-r²SCAN": -63, "r²SCAN": -61}}, "meV_per_%_of_strain_under_uniaxial_stress": {"[1 1 0], [1 -1 0], [1 0 -1], [1 0 1]": {"HSE06": 3, "DD-r²SCAN": 3, "r²SCAN": 5}, "[0 1 1], [0 1 -1]": {"HSE06": -29, "DD-r²SCAN": -31, "r²SCAN": -30}}}}, {"charge": -1, "net_spin_μB": 5, "structure_in_HSE06": {"point_group_within_0.04_Å": "-43m", "in_words": "One Cr has 4 Te at 2.73 to 2.74 Å, and lies on a site of Zn, which in the perfect crystal has 4 neighbours at a mean 2.66 Å. The largest moments, in μB, are 4.38 on Cr.", "nearest_atoms_Å": ["Cr 0.00 0.00 0.00", "Te -1.58 -1.58 -1.58", "Te 1.58 1.58 -1.58", "Te 1.58 -1.58 1.58", "Te -1.58 1.58 1.58"]}, "Bader_charges_and_volumes_in_HSE06": "Cr +0.65 e and 19.5 Å³", "elastic_dipole_eV": {"HSE06": [1.2, 1.2, 1.2, 0.0, 0.0, 0.0], "DD-r²SCAN": [1.4, 1.4, 1.4, 0.0, 0.0, 0.0], "r²SCAN": [1.1, 1.1, 1.1, 0.0, 0.0, 0.0]}, "relaxation_volume_Å3": {"HSE06": 4.0, "DD-r²SCAN": 4.3, "r²SCAN": 3.6}, "relaxation_volume_with_the_Fermi_level_at_the_conduction_band_Å3": {"HSE06": -13.5, "DD-r²SCAN": -12.6, "r²SCAN": -12.5}, "slopes_of_the_formation_energy": {"meV_per_%_of_biaxial_strain": {"(0 0 1), (0 1 0), (1 0 0)": {"HSE06": -11, "DD-r²SCAN": -12, "r²SCAN": -10}}, "meV_per_%_of_strain_under_uniaxial_stress": {"[1 1 0], [1 -1 0], [1 0 -1], [0 1 1], [0 1 -1], [1 0 1]": {"HSE06": -5, "DD-r²SCAN": -6, "r²SCAN": -5}}}}], "levels": [{"transition": "(+1/0)", "above_the_valence_band_eV": {"HSE06": 0.01, "DD-r²SCAN": 0.18, "r²SCAN": 0.13}, "growth_of_its_distance_from_the_valence_band_meV_per_GPa": {"HSE06": -4, "DD-r²SCAN": -5, "r²SCAN": -7}, "growth_of_its_distance_from_the_conduction_band_meV_per_GPa": {"HSE06": 114, "DD-r²SCAN": 111, "r²SCAN": 108}}, {"transition": "(0/-1)", "above_the_valence_band_eV": {"HSE06": 1.29, "DD-r²SCAN": 1.34, "r²SCAN": 0.99}, "growth_of_its_distance_from_the_valence_band_meV_per_GPa": {"HSE06": -10, "DD-r²SCAN": -11, "r²SCAN": -8}, "growth_of_its_distance_from_the_conduction_band_meV_per_GPa": {"HSE06": 120, "DD-r²SCAN": 116, "r²SCAN": 109}}], "agreement_of_the_methods": "Each of the defect's volumes and slopes has 3 methods. Of the 15 that aren't close to zero, they agree on every sign, and their range is a median 9% of the largest size. They agree on the order of the charges' volumes. A repeat with r²SCAN in VASP gave no value of the relaxation volume of the charge 0. Its run didn't finish.", "series_in_HSE06": {"hydrostatic_pressure": {"volume_change_%": [-1.5, 0.0, 1.5], "pressure_GPa": [0.74, 0.0, -0.69], "band_gap_eV": [2.234, 2.156, 2.078], "charge_+1": {"change_in_formation_energy_meV": [28, 0, -28], "the_same_at_the_conduction_band_meV": [107, 0, -106], "mean_distance_from_Cr_to_its_4_nearest_Te_Å": [2.663, 2.675, 2.687]}, "charge_0": {"change_in_formation_energy_meV": [25, 0, -25], "mean_distance_from_Cr_to_its_4_nearest_Te_Å": [2.712, 2.725, 2.739]}, "charge_-1": {"change_in_formation_energy_meV": [17, 0, -18], "mean_distance_from_Cr_to_its_4_nearest_Te_Å": [2.721, 2.735, 2.75]}, "(+1/0)_above_the_valence_band_eV": [0.004, 0.007, 0.01], "(0/-1)_above_the_valence_band_eV": [1.285, 1.293, 1.299]}, "biaxial_strain_on_(0 0 1)_unless_another_is_named": {"strain_%": [-2.0, -1.0, 0.0, 1.0, 2.0], "stress_GPa": [-1.41, -0.68, 0.0, 0.64, 1.24], "volume_change_per_unit_strain": 0.93, "band_gap_eV": [2.187, 2.174, 2.156, 2.055, 1.957], "rise_of_the_valence_top_beyond_its_mean_slope_meV": [60, 29, 0, 51, 98], "what_spin–orbit_coupling_would_add_to_that_rise_meV": [3, 2, 0, -24, -44], "charge_+1": {"plane": ["(0 1 0)", "(0 1 0)", null, "(0 0 1)", "(0 0 1)"], "change_in_formation_energy_meV": [0, 10, 0, 7, 7], "the_same_at_the_conduction_band_meV": [32, 28, 0, -94, -191], "mean_distance_from_Cr_to_its_4_nearest_Te_Å": [2.66, 2.668, 2.675, 2.682, 2.689]}, "charge_0": {"plane": ["(0 0 1)", "(0 0 1)", null, "(1 0 0)", "(1 0 0)"], "change_in_formation_energy_meV": [-19, -8, 0, -59, -117], "mean_distance_from_Cr_to_its_4_nearest_Te_Å": [2.707, 2.716, 2.725, 2.732, 2.739]}, "charge_-1": {"change_in_formation_energy_meV": [-45, -19, 0, -64, -126], "mean_distance_from_Cr_to_its_4_nearest_Te_Å": [2.718, 2.727, 2.735, 2.745, 2.754]}, "(+1/0)_above_the_valence_band_eV": [-0.013, -0.011, 0.007, -0.059, -0.118], "notes": ["At -2%, -1%, +1% and +2%, (+1/0) lies in the valence band, so the charge +1 isn't stable in the gap there, though the supercell holds it."], "(0/-1)_above_the_valence_band_eV": [1.266, 1.281, 1.293, 1.288, 1.284]}, "uniaxial_stress_along_[1 1 0]_unless_another_is_named": {"strain_%": [-1.0, 0.0, 1.0], "stress_GPa": [-0.66, 0.0, 0.64], "volume_change_per_unit_strain": 0.46, "band_gap_eV": [2.129, 2.156, 2.106], "rise_of_the_valence_top_beyond_its_mean_slope_meV": [48, 0, 25], "what_spin–orbit_coupling_would_add_to_that_rise_meV": [-22, 0, -2], "charge_+1": {"direction": ["[1 -1 0]", null, "[1 1 0]"], "change_in_formation_energy_meV": [43, 0, -21], "the_same_at_the_conduction_band_meV": [17, 0, -71], "mean_distance_from_Cr_to_its_4_nearest_Te_Å": [2.672, 2.675, 2.679]}, "charge_0": {"direction": ["[1 1 0]", null, "[0 1 1]"], "change_in_formation_energy_meV": [-6, 0, -29], "mean_distance_from_Cr_to_its_4_nearest_Te_Å": [2.72, 2.725, 2.729]}, "charge_-1": {"change_in_formation_energy_meV": [-44, 0, -31], "mean_distance_from_Cr_to_its_4_nearest_Te_Å": [2.731, 2.735, 2.74]}, "(+1/0)_above_the_valence_band_eV": [-0.043, 0.007, -0.002], "notes": ["At -1% and +1%, (+1/0) lies in the valence band, so the charge +1 isn't stable in the gap there, though the supercell holds it."], "(0/-1)_above_the_valence_band_eV": [1.255, 1.293, 1.291]}}, "run_times": ["HSE06 relaxation and search for lower states of the perfect supercell, in our DFT code (256 atoms): 110 s on one H100.", "HSE06 relaxation and search for lower states, in our DFT code, 3 runs (256 atoms): 120 to 308 s each on one H100.", "HSE06 relaxations and searches for lower states under strain of the perfect supercell, in our DFT code, 7 runs (256 atoms): 213 to 430 s each on one H100.", "HSE06 relaxations and searches for lower states under strain, in our DFT code, 3 runs (256 atoms): 872 to 1,472 s each on one H100.", "DD-r²SCAN relaxation and search for lower states of the perfect supercell, in our DFT code (256 atoms): 215 s on one H200.", "DD-r²SCAN relaxation and search for lower states, in our DFT code, 3 runs (256 atoms): 245 to 393 s each on one H100.", "r²SCAN relaxation and search for lower states of the perfect supercell, in our DFT code (256 atoms): 479 s on 32 vCPUs (AMD EPYC).", "r²SCAN relaxation and search for lower states, in our DFT code, 3 runs (256 atoms): 1,177 to 2,839 s each on 32 vCPUs (AMD EPYC 9755, Intel Xeon 6975P-C)."]}